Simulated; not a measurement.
{"formula": "K2SiO3", "space_group": "P2_1/c", "property": "relaxed structure and ground state", "method": {"name": "PBE", "program": "VASP 6.6.1", "in_general": "The crystal is relaxed with density functional theory in VASP, a plane-wave PAW code, using PBE, a GGA functional, with spin. DFT starts from a learned potential's guess (PET-MAD or PET-OMat) where that lies near the starting structure, and from the starting structure too where the guess goes far. A few collinear magnetic orders are tried wherever a moment survives, and the relaxation keeps the starting symmetry unless such an order lowers it. All this is at 0 K, for perfectly ordered crystals, without zero-point energy, spin–orbit coupling, a Hubbard U or long-range dispersion forces. VASP gives the energies, forces and stresses, and our own optimiser moves the atoms and the cell, with the stress corrected for the finite cutoff."}, "structure": {"cell": {"a": 6.317, "b": 13.344, "c": 15.93, "beta": 108.17}, "sites": [["K", "4e", -0.0006, 0.0956, 0.4179], ["K", "4e", 0.0906, 0.1341, 0.8647], ["K", "4e", 0.1241, 0.6783, 0.297], ["K", "4e", 0.2754, 0.582, 0.525], ["K", "4e", 0.3634, 0.5145, 0.7871], ["K", "4e", 0.4524, 0.6718, 0.9859], ["Si", "4e", 0.1554, 0.1403, 0.6414], ["Si", "4e", 0.2721, 0.1395, 0.1106], ["Si", "4e", 0.4566, 0.2339, 0.2947], ["O", "4e", 0.0805, 0.6077, 0.8472], ["O", "4e", 0.1083, 0.0486, 0.1186], ["O", "4e", 0.1173, 0.2549, 0.593], ["O", "4e", 0.2915, 0.7454, 0.6429], ["O", "4e", 0.2623, 0.0657, 0.5856], ["O", "4e", 0.2862, 0.185, 0.3415], ["O", "4e", 0.343, 0.1585, 0.7433], ["O", "4e", 0.3988, 0.1268, 0.0374], ["O", "4e", 0.4675, 0.1586, 0.2101]], "relaxed_in": "PBE", "starting_structure": "a measured one from the Crystallography Open Database", "before_relaxation": {"space_group": "P2_1/c", "cell": {"a": 6.27, "b": 12.808, "c": 15.788, "beta": 107.47}, "sites": [["K", "4e", 0.0203, 0.1136, 0.4194], ["K", "4e", 0.1092, 0.1185, 0.8619], ["K", "4e", 0.1189, 0.6938, 0.3005], ["K", "4e", 0.2738, 0.5856, 0.5283], ["K", "4e", 0.3442, 0.5062, 0.7802], ["K", "4e", 0.4253, 0.645, 0.9961], ["Si", "4e", 0.1718, 0.1206, 0.6372], ["Si", "4e", 0.2729, 0.1506, 0.1034], ["Si", "4e", 0.467, 0.245, 0.2875], ["O", "4e", 0.0604, 0.5869, 0.8501], ["O", "4e", 0.1018, 0.0627, 0.1131], ["O", "4e", 0.1327, 0.2363, 0.5846], ["O", "4e", 0.28, 0.7324, 0.655], ["O", "4e", 0.2825, 0.0426, 0.5838], ["O", "4e", 0.3049, 0.1966, 0.3375], ["O", "4e", 0.3492, 0.1441, 0.7373], ["O", "4e", 0.3991, 0.1306, 0.0325], ["O", "4e", 0.4681, 0.1689, 0.2026]]}}, "values": {"volume_Å3_per_atom": 17.72, "density_g_per_cm3": 2.41, "formation_energy_eV_per_atom": -2.319, "band_gap_eV": 3.75, "least_direct_gap_eV": 3.75, "magnetic_order": "none"}, "measured": ["Measured at an unlisted temperature: a = 6.270 Å, b = 12.808 Å, c = 15.788 Å and β = 107.47° (Revue de Chimie Minerale 18, 593, 1981; COD 1530995). The relaxed volume is 5.5% larger. In the measured cell, the relaxed fractional coordinates put the farthest atom 0.43 Å from its measured place."], "notes_on_the_results": {"notes": ["Relaxed K₂SiO₃: space group P2_1/c, 72 atoms in the primitive cell, 17.72 Å³ per atom, 2.41 g/cm³", "Neighbours: K1 has 6 O at 2.70 to 3.40 Å and 2 Si at 3.34 and 3.44 Å [2 more O at 3.93 to 4.00 Å]. K2 has 6 O at 2.79 to 3.23 Å. K3 has 7 O at 2.63 to 3.40 Å and 2 Si at 3.32 Å [1 more O at 3.56 Å]. K4 has 6 O (5 at 2.62 to 2.88 and 1 at 3.39 Å), 1 Si at 3.26 Å and 1 K at 3.38 Å [1 more O at 3.86 Å]. K5 has 6 O at 2.59 to 2.89 Å. K6 has 5 O at 2.74 to 3.18 Å [2 more O at 3.51 to 3.60 Å]. Si1, Si2 and Si3 have 4 O at 1.62 to 1.70 Å [SiO₄ tetrahedron, angles 103 to 117°]. O1, O4 and O6 have 1 Si at 1.62 to 1.63 Å and 5 K at 2.59 to 3.23 Å. O2 has 1 Si at 1.62 Å and 5 K at 2.71 to 2.86 Å. O3 has 2 Si at 1.69 and 1.70 Å (133° apart) and 3 K (1 at 2.80, 1 at 3.39 and 1 at 3.40 Å). O5 has 1 Si at 1.62 Å and 4 K (1 at 2.68, 2 at 2.70 and 1 at 2.80 Å). O7 and O9 have 2 Si at 1.70 Å (129 to 130° apart) and 2 K at 2.63 to 2.88 Å. O8 has 1 Si at 1.62 Å and 5 K (4 at 2.62 to 2.91 and 1 at 3.40 Å). The shortest Si–Si distance is 3.07 Å.", "DFT ends in this structure from a learned potential's guess, which lay near the starting structure.", "Formation energy: −2.319 eV per atom, from bcc K (space group Im-3m), Si (space group Fd-3m) and O₂ molecules.", "Magnetism: no moments survive from a start with parallel spins.", "Band gap (PBE): 3.75 eV, direct, at Γ. The valence bands are as high at the zone-boundary point k = (0, 0.5, 0.5), to within 0.01 eV. Here k is in the reciprocal axes of the conventional cell."]}, "run_times": {"this_calculation": ["The learned potential PET-MAD, first guess at the structure, which DFT may not use (72 atoms): 20 s on 4 vCPUs (AMD EPYC).", "VASP, PBE single point, 2 runs (72 atoms): 5.7 min (4 k-points, spin-polarised, light settings) and 15 min (20 k-points) on 32 vCPUs (AMD EPYC).", "The learned potential PET-OMat, finite-difference Hessian to precondition DFT's relaxation (72 atoms): 30 s on 4 vCPUs (AMD EPYC).", "VASP, PBE relaxation (72 atoms, 4 k-points, 10 steps): 46 min on 32 vCPUs (AMD EPYC).", "VASP, PBE single point with band energies (72 atoms, 8 k-points, bands at 37 k-points): 43 min on 32 vCPUs (AMD EPYC).", "Together these used 58 vCPU-hours."]}}